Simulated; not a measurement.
{"formula": "Si2Se", "space_group": "Cmcm", "property": "electronic permittivity and Born charges", "method": {"name": "HSE06 perturbation theory, with the ions held, on the structure from r²SCAN+rVV10", "program": "dft", "known_error": "In our tests of HSE06 on 19 crystals without moments, the electronic permittivity was typically 2% from the measured one, and at worst 35% too low."}, "notes": ["HSE06, or a U, can also open a gap in a crystal that is really a metal, and an insulator's response then doesn't apply to it.", "The indices and the reflectance, at normal incidence, hold well below the gap and above the vibrations, and the polarisability is by Clausius and Mossotti's relation. A single permittivity is a mean over directions, and the single index and the reflectance follow from the mean electronic permittivity. The principal indices are listed lowest first, and the birefringence is their spread.", "Tensors have x along a and y in the plane of a and b, and a Born tensor is that of the atom at its site's listed position, with a row for each direction of the field. An element's sites are numbered in the structure's order.", "The structure's stability wasn't tested in HSE06."], "caution": "Some of these results are doubtful; see the notes after them.", "values": {"electronic_permittivity": 7.91, "refractive_index": 2.81, "principal_refractive_indices": [2.607, 2.832, 2.985], "birefringence": 0.378, "reflectance_below_the_gap": 0.226, "electronic_polarisability_Å3_per_formula_unit": 11.4, "electronic_permittivity_tensor": [[8.02, 0, 0], [0, 6.8, 0], [0, 0, 8.91]], "born_charges_e": [{"site": "Si1", "mean": -0.31, "tensor": [[-0.82, 0, 0], [0, -0.19, 0], [0, 0, 0.08]]}, {"site": "Si2", "mean": 1.6, "tensor": [[1.5, 0, 0], [0, 0.98, 0], [0, 0, 2.31]]}, {"site": "Se", "mean": -1.29, "tensor": [[-0.68, 0, 0], [0, -0.79, 0], [0, 0, -2.39]]}]}, "structure": {"cell": {"a": 3.909, "b": 19.45, "c": 3.606}, "sites": [["Si", "4c", 0, 0.0371, 0.25], ["Si", "4c", 0, 0.6048, 0.25], ["Se", "4c", 0, 0.3201, 0.25]], "relaxed_in": "r²SCAN+rVV10", "starting_structure": "a calculated one from the Alexandria database"}, "ground_state": {"method": "r²SCAN+rVV10", "program": "dft", "energy_above_hull_meV_per_atom": 53, "magnetic_order": "none"}, "notes_on_the_results": {"notes": ["Light that passes straight through the layers has indices of 2.832 and 2.985, which differ by 0.153.", "The crystal has no gap in r²SCAN+rVV10, and a separate run found one of 0.50 eV in HSE06.", "Where the gap without exact exchange is narrow or closed, as it is here, HSE06's electronic permittivity can be far off.", "The remaining notes are on the crystal's structure and ground state.", "The ground state's bands, in r²SCAN+rVV10, touch or overlap only slightly, and that functional can close a real gap."]}, "run_times": {"this_property": ["HSE06 single point (6 atoms, 60 k-points): 14 s on 16 vCPUs (AMD EPYC).", "HSE06 DFPT permittivity and Born charges with their ground state (6 atoms, 60 k-points): 11 min on 16 vCPUs (AMD EPYC).", "HSE06 DFPT permittivity and Born charges with their ground state (6 atoms, 270 k-points, 1,176-point k-mesh for the field's response in a reduced basis, 3,200-point k-mesh for the sum of the electric susceptibility, 24-point k-mesh for the exact exchange in that response): 20 min on 32 vCPUs (AMD EPYC).", "Together these used 14 vCPU-hours."]}}